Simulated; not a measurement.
{"formula": "WNi8Pt3", "space_group": "Pm", "property": "plasma frequency and Fermi velocity", "method": {"name": "r²SCAN", "program": "The DFT code and BoltzTraP2 26.3.1", "known_error": "In our tests on 28 metals, its plasma frequencies missed the measured ones by 13% in the median and were mostly too high, most of all in the magnets Fe and FeSn, at 1.7 and 2.6 times the measured."}, "notes": ["BoltzTraP2 interpolated the bands from 988 irreducible k-points. The sums over the Fermi surface are at 300 K, without spin–orbit coupling. The plasma frequency is Drude's, unscreened. All electrons are taken to have one mean free path λ, which isn't calculated. Correlations that make electrons heavier are left out.", "These are the figures of the magnetic order that is given, and can change much with that order.", "The remaining notes are on the crystal's structure and ground state.", "r²SCAN can give a metal moments that are too large, or that the real one lacks, and can choose the wrong order."], "caution": "The crystal's structure or ground state is in some doubt; see the notes after the results.", "structure": {"cell": {"a": 5.183, "b": 2.653, "c": 10.8, "beta": 91.06}, "sites": [["W", "1a", 0, 0, 0], ["Ni", "1a", 0.0138, 0, 0.6498], ["Ni", "1a", 0.0171, 0, 0.3366], ["Ni", "1a", 0.4932, 0, 0.3407], ["Ni", "1a", 0.5008, 0, 0.0007], ["Ni", "1b", 0.2494, 0.5, 0.488], ["Ni", "1b", 0.2567, 0.5, 0.1694], ["Ni", "1b", 0.748, 0.5, 0.8318], ["Ni", "1b", 0.7729, 0.5, 0.4842], ["Pt", "1a", 0.5253, 0, 0.645], ["Pt", "1b", 0.2522, 0.5, 0.8269], ["Pt", "1b", 0.7465, 0.5, 0.1747]], "relaxed_in": "r²SCAN", "starting_structure": "a calculated one from the Alexandria database"}, "values": {"plasma_frequency_eV": 4.07, "rms_fermi_velocity_1e5_m_per_s": 3.02, "resistivity_times_mean_free_path_1e-16_ohm_m2": 10.7, "lowest_plasma_frequency_eV": 2.59, "highest_plasma_frequency_eV": 5.38, "resistivity_times_mean_free_path_along_best_axis_1e-16_ohm_m2": 6.19, "resistivity_times_mean_free_path_along_worst_axis_1e-16_ohm_m2": 23.4, "spin_polarisation_of_current_percent": 32}, "ground_state": {"method": "r²SCAN", "program": "dft", "energy_above_hull_meV_per_atom": 85, "magnetic_order": "ferromagnetic", "kind_of_order_is_decided_in_this_method": false}, "notes_on_the_results": {"notes": ["The plasma frequency is 5.38 eV along b, 3.76 at 2° from a and 2.59 at 2° from the normal to the ab plane, with a root mean square of 4.07.", "The resistivity times λ is 6.19 × 10⁻¹⁶ Ω m² along b, 13.1 along a and 23.4 along c, with a harmonic mean of 10.7.", "The mean plasma frequency is 3.31 eV for the majority spin and 2.38 eV for the minority spin, which add in squares. In these sums the two spins have 0.23 and 0.63 states per eV and atom, with root-mean-square velocities of 4.77 and 2.06 × 10⁵ m/s. With one relaxation time, the current's spin polarisation is 32%, in favour of the majority spin.", "The remaining notes are on the crystal's structure and ground state.", "The magnetic order is undecided, since the lowest states are too close to rank with confidence."]}, "run_times": {"this_property": ["r²SCAN single point with band energies, 8 runs (12 atoms, 640 k-points, spin-polarised): from 2.0 min (bands at 329 k-points) to 4.8 min (bands at 187 k-points) on 16 vCPUs (Intel Xeon), summing to 27 min.", "BoltzTraP2, band interpolation and Boltzmann transport, 3 runs (12 atoms): from 8 s (29 bands, 143 irreducible k-points) to 14 s (31 bands, 988 irreducible k-points) on 4 vCPUs (Intel Xeon), summing to 32 s.", "Together these used 7.1 vCPU-hours."]}}